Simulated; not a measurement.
{"formula": "VCr2", "space_group": "Cmcm", "property": "electric field gradients and quadrupole couplings", "method": {"name": "r²SCAN", "program": "dft", "known_error": "In our tests on 74 crystals, none a known magnet or with a U, 83 quadrupole couplings lay typically 10% from the measured ones, but small ones can be far off, and in four salts with nearly degenerate d orbitals Fe's Mössbauer splittings were mostly 1.6 to 3 times too large."}, "notes": ["The gradients are for atoms at rest. Vzz is the tensor's principal value of largest size. A coupling is the size of eQVzz/h, for the isotope's tabulated quadrupole moment Q (Stone, IAEA, INDC(NDS)-0833, 2021). A site's number counts its element's sites in the structure's order.", "The gradients are those of the magnetic state, whose order, uneven filling of the orbitals or slight distortion can give a site a gradient or an asymmetry that the structure's symmetry forbids. Where it makes a site's atoms differ, the largest is given. An NQR line leaves out the hyperfine field of that order, which would split it.", "The remaining notes are on the crystal's structure and ground state.", "r²SCAN puts the magnetic metals Cr, Fe and Co too low in energy beside many of their compounds, so one that has been made can seem unstable, most of all where that element is among its competing phases.", "r²SCAN can give a metal moments that are too large, or that the real one lacks, and can choose the wrong order."], "caution": "Some of these results are doubtful; see the notes after them.", "values": {"sites": {"V": {"Vzz_1e21_V_per_m2": 0.61, "asymmetry": 0.79, "Vzz_axis": "along b", "isotope": "51V", "quadrupole_coupling_size_MHz": 0.763, "highest_NQR_line_MHz": 0.153}, "Cr1": {"Vzz_1e21_V_per_m2": -0.55, "asymmetry": 0.36, "isotope": "53Cr", "quadrupole_coupling_size_MHz": 2.01, "highest_NQR_line_MHz": 1.03}, "Cr2": {"Vzz_1e21_V_per_m2": 0.61, "asymmetry": 0.63, "isotope": "53Cr", "quadrupole_coupling_size_MHz": 2.2, "highest_NQR_line_MHz": 1.17}}}, "structure": {"cell": {"a": 2.95, "b": 12.589, "c": 4.137}, "sites": [["V", "4c", 0, 0.0807, 0.25], ["Cr", "4c", 0, 0.4151, 0.25], ["Cr", "4c", 0, 0.7518, 0.25]], "relaxed_in": "r²SCAN", "starting_structure": "a calculated one from the Alexandria database"}, "ground_state": {"method": "r²SCAN", "program": "dft", "energy_above_hull_meV_per_atom": 27, "magnetic_order": "antiferromagnetic"}, "notes_on_the_results": {"notes": ["At V, a coarser mesh of k-points changes the gradient by 6%.", "By Löwdin's projections, V's d orbitals hold 3.92 electrons, and dxy + dx²−y² − (dxz + dyz)/2 − dz² is +0.07, with z along the axis of Vzz. These counts move charge from anions to cations, so they compare only between sites with like neighbours, and to about 0.03 electron. A positive imbalance makes Vzz more positive, but uneven p orbitals, which aren't counted, often outweigh it.", "At Cr1 and Cr2, a coarser mesh of k-points may change the gradient by up to a quarter, or by 0.04 × 10²¹ V/m² where it is small."]}, "run_times": {"this_property": ["r²SCAN single point with electric field gradients, 2 runs (12 atoms, spin-polarised): 31 s (576 k-points) and 33 s (1,224 k-points) on 16 vCPUs (AMD EPYC).", "r²SCAN single point (12 atoms, 576 k-points, spin-polarised): 44 s on 16 vCPUs (Intel Xeon).", "Together these used 29 vCPU-minutes."]}}